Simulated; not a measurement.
{"step": "Al(CH3CH(CH2)CH3)2(Cp)* → Al(CH3CH(CH2)CH3)2* + (Cp)*", "abbreviations": {"CH3CH(CH2)CH3": "isobutyl, C4H9", "Cp": "cyclopentadienyl, C5H5"}, "face": "Al₃Ti(110)", "about": "Part of a network of reactions for the thermal atomic layer deposition of Al3Ti on itself. The slab was cut from the crystal at rev-vdW-DF2's lattice (a = 3.833, c = 8.610 Å), and is 8.1 Å thick, with its lowest 57% of atoms held and Al outermost. In rev-vdW-DF2 it had the lowest surface energy of 23 endings of 9 low-index faces that aren't polar, each in its smallest cell, at chemical potentials midway between those of the film's equilibria with its two neighbouring solids. In rev-vdW-DF2's tests of this slab with Cl, CO and an adatom, a finer k-mesh than the energies' moved an energy of adsorption by up to 0.03 eV (1.9%), a wider cell (where the site was the same) by 0.007 eV (0.5%), and more held layers by 0.07 eV (4.5%), where the percentages are of those energies' mean size.", "method": "Plane-wave PAW DFT in our DFT code. rev-vdW-DF2 made the structures and vibrations, from starts that learned potentials proposed, and r²SCAN+rVV10, optB88-vdW and RPBE are single points on those structures. optB88-vdW is close kin to rev-vdW-DF2, so their agreement shows little, and RPBE has no dispersion, so it binds large fragments too weakly. A star marks what is adsorbed. Each fragment is alone in its cell on a clean face, where a film that grows is crowded and rough. Energies are electronic, with no zero-point energy unless they say so. The slab is Al88Ti24, with its lowest 64 atoms held, in a cell of 1.87 nm² by 27.5 Å, with a dipole correction. Its k-mesh is 2×2 shifted for structures and 2×2 shifted for energies, which are extrapolated from a Gaussian smearing of 0.2 eV. Each energy had a search for lower electronic states. rev-vdW-DF2's also tested for a magnet, and the other methods have spin only where it found one. Wavenumbers are with the slab held still, so by the reduced mass the stretch of a bond to one of its atoms is too low, by up to about half where that atom is much the lighter. Reactants and products are each at their lowest found, and apart, from runs that aren't among those timed here. Free molecules and solids were relaxed in rev-vdW-DF2 too, in cells and meshes of their own, and each method has one cutoff for them and the slab. Atoms count as bonded within 1.22 times the sum of their covalent radii plus 0.1 Å, and hollows of different stacking aren't told apart.", "search": "The learned potential PET-MAD began 32 scans, and refined the lowest, which it also tried at 24 other places. Another learned potential climbed from 32 copies of the lowest tops. DFT tried 4 of the lowest paths, and a lower one may exist. Moves between sites and conformers are taken to be faster than the step. One calculator jumped between all these structures, which is the likely cause of any warning on its trajectory's energy.", "known_errors": ["Against 15 barriers of small molecules on Ru, Rh, Ir and NiAl, derived from measurements (three are those of functionals that match molecular beams, one of them RPBE), the mean absolute error was 0.41 eV (46% of the mean size) in rev-vdW-DF2, 0.50 (55%) in r²SCAN+rVV10, 0.35 (39%) in optB88-vdW and 0.16 (18%) in RPBE. On average rev-vdW-DF2 put the 7 from the gas 0.56 eV (77%) too low, the 5 splittings on the surface 0.29 eV (31%) too low and the 3 recombinations 0.28 eV (22%) too high. In rev-vdW-DF2, 29 differences between them of over 0.2 eV (0.87 on average) were 58% off, and 86% had the right sign. So rev-vdW-DF2 missed our pass mark (0.2 eV and 25%, with differences under 50% off and 85% right in sign). RPBE met it. Trends between faces are barely tested. No measured case had a halogen, a precursor or a large ligand, or was on Mo or a silicide.", "In all 26 whole reactions that were checked against tabulated enthalpies (of metal halides, carbonyls and RuO₄), all four methods put the way from the gaseous precursor to the film too far uphill, by a mean 1.6 to 1.9 eV a molecule (47% to 57% of the mean size). Their spread doesn't show this error, and how it's shared among the steps is unknown.", "A random 162 steps were searched again on PET-MAD alone, about three times as hard and from another seed. In rev-vdW-DF2 its top was over 0.1 eV lower (about 14% of a typical barrier) in 24, and that much higher in 11. Only 10 of the lower ones were converged saddles that lead to the products, and those were at most 0.5 eV lower.", "As a test of the program alone, VASP made r²SCAN+rVV10 single points on the same structures for 1099 steps of smaller fragments without spin. Its barriers differed from our DFT code's by a mean 0.004 eV (0.6% of their mean size), and by at most 0.03."], "outcome": "The top is a saddle that was converged on DFT's forces, with a negative curvature along its mode. DFT relaxations from its two sides gave the structures before and after it. Those could stop at 0.05 eV/Å, so either may be a shelf and no true minimum.", "top_above_the_reactants_eV": {"rev-vdW-DF2": 0.21, "r²SCAN+rVV10": 0.31, "optB88-vdW": 0.21, "RPBE": 0.67, "range": "0.46 eV, 131% of their mean size (0.10 eV without RPBE)"}, "top_above_the_free_molecule_eV": {"rev-vdW-DF2": -0.66, "r²SCAN+rVV10": -0.54, "optB88-vdW": -0.79, "RPBE": 1.01, "range": "1.80 eV, 240% of their mean size (0.25 eV without RPBE)", "signs": "differ, but only by RPBE's"}, "reaction_energy_eV": {"rev-vdW-DF2": -0.78, "r²SCAN+rVV10": -0.82, "optB88-vdW": -0.7, "RPBE": -0.54, "range": "0.28 eV, 39% of their mean size (0.12 eV without RPBE)", "signs": "agree"}, "rates": {"about": "By transition-state theory, at kT/h over the highest in free energy of the top and the two sides, with no tunnelling, diffusion or count of equivalent paths. Where two fragments meet, a constant is per site, and is to be multiplied by both coverages. The adsorbate's atoms vibrate harmonically on a rigid slab, with imaginary modes and those under 50 cm⁻¹ raised to that, which understates the entropy of what is loosely bound.", "°C": [200, 300, 400], "forward": {"rev-vdW-DF2_zero_point_change_to_the_top_eV": -0.07, "rev-vdW-DF2_prefactor_over_the_top_at_300_°C_per_s": "1.9e+12", "log10_rate_constant_per_s": {"rev-vdW-DF2": [10.8, 11.1, 11.3], "r²SCAN+rVV10": [9.7, 10.2, 10.5], "optB88-vdW": [10.7, 11.0, 11.2], "RPBE": [5.8, 7.0, 7.8], "range": [5.0, 4.1, 3.5], "range_without_RPBE": [1.1, 0.9, 0.8]}}, "backward": {"rev-vdW-DF2_zero_point_change_to_the_top_eV": -0.02, "rev-vdW-DF2_prefactor_over_the_top_at_300_°C_per_s": "1.2e+12", "log10_rate_constant_per_s": {"rev-vdW-DF2": [1.8, 3.6, 4.8], "r²SCAN+rVV10": [0.3, 2.4, 3.8], "optB88-vdW": [2.6, 4.3, 5.4], "RPBE": [-0.6, 1.6, 3.1], "range": [3.2, 2.7, 2.3], "range_without_RPBE": [2.3, 1.9, 1.6]}}, "from_the_gas": {"about": "Of an ideal gas that is trapped at every collision, and then either leaves or takes this step, on 15 sites a nm².", "collisions_per_site_and_s_at_10_Pa": [5600.0, 5100.0, 4700.0], "log10_chance_per_collision": {"rev-vdW-DF2": [-0.1, -0.5, -1.1], "r²SCAN+rVV10": [-0.6, -1.4, -2.0], "optB88-vdW": [0.0, -0.1, -0.4], "RPBE": [-17.0, -15.0, -13.6], "range": [17.0, 14.9, 13.2], "range_without_RPBE": [0.6, 1.3, 1.6]}}}, "in_rev-vdW-DF2": {"apart": {"Al(CH3CH(CH2)CH3)2(Cp)*": "no bond to the slab", "Al(CH3CH(CH2)CH3)2*": "Al to 4 Al and 1 Ti", "(Cp)*": "C to 1 Al (×2)"}, "along_the_path": {"before": {"eV_against_the_top_on_the_structures_mesh": -0.06, "parting_Al1–C30_Å": 2.16, "bonded": "Al to 1 Al; C to 1 Al"}, "top": {"eV_against_the_top_on_the_structures_mesh": 0.0, "parting_Al1–C30_Å": 2.38, "bonded": "Al to 1 Al; C to 1 Al (×2)"}, "after": {"eV_against_the_top_on_the_structures_mesh": -0.81, "parting_Al1–C30_Å": 5.65, "bonded": "Al to 4 Al and 1 Ti; C to 1 Al (×2)"}}, "at_the_top": {"bonds_to_the_slab_Å": {"Al1–Al(s)": [2.83], "C28–Al(s)": [2.42], "C32–Al(s)": [2.42]}, "own_bonds_Å": {"Al1–C2": 2.0, "C2–C5": 1.53, "C5–C7": 1.53, "C5–C11": 1.53, "Al1–C15": 2.0, "C15–C18": 1.54, "C18–C20": 1.53, "C18–C24": 1.53, "Al1–C30": 2.38, "C28–C30": 1.44, "C30–C32": 1.44, "C32–C34": 1.42, "C28–C36": 1.42, "C34–C36": 1.4}, "bader_charge_e": -0.56, "bader_charges_e": {"Al1": 1.81, "C2": -0.65, "C5": 0.1, "C7": 0.01, "C11": 0.01, "C15": -0.67, "C18": 0.07, "C20": 0.01, "C24": 0.02, "C28": -0.28, "C30": -0.35, "C32": -0.28, "C34": -0.04, "C36": -0.05}, "work_function_eV": {"clean": 4.31, "with_it": 4.12}, "largest_move_of_a_slab_atom_Å": 0.15, "wavenumbers_cm-1": "63i 28 40 45 46 59 63 67 74 90 105 109 124 128 153 159 174 176 229 242 253 272 284 318 338 360 374 408 471 531 563 567 607 631 659 701 740 764 792 795 818 825 880 888 891 893 928 936 938 942 952 978 997 1007 1016 1029 1042 1054 1106 1141 1147 1151 1162 1184 1190 1217 1286 1289 1307 1319 1325 1333 1339 1343 1354 1361 1382 1388 1409 1423 1423 1429 1431 1433 1439 1444 1447 1451 2802 2804 2862 2870 2890 2893 2901 2907 2916 2931 2932 2962 2965 2966 2979 2983 2983 2988 2992 3109 3115 3123 3137", "structure_Å": "Al1 0.00 0.00 2.74; C2 1.02 -0.83 4.25; H3 1.10 0.03 4.94; H4 0.29 -1.52 4.72; C5 2.39 -1.51 4.13; H6 2.72 -1.77 5.16; C7 3.44 -0.56 3.55; H8 4.43 -1.04 3.49; H9 3.16 -0.24 2.53; H10 3.54 0.35 4.17; C11 2.31 -2.82 3.34; H12 3.29 -3.30 3.26; H13 1.62 -3.53 3.83; H14 1.93 -2.64 2.32; C15 -1.10 1.58 3.28; H16 -2.09 1.59 2.79; H17 -1.30 1.41 4.36; C18 -0.43 2.96 3.11; H19 -0.30 3.15 2.03; C20 0.97 2.99 3.73; H21 1.44 3.98 3.62; H22 0.93 2.76 4.81; H23 1.65 2.26 3.25; C24 -1.30 4.09 3.66; H25 -0.84 5.07 3.49; H26 -2.29 4.09 3.18; H27 -1.45 3.97 4.75; C28 -3.08 -1.35 2.45; H29 -3.55 -0.36 2.45; C30 -1.69 -1.59 2.19; H31 -1.14 -1.05 1.39; C32 -1.44 -2.97 2.49; H33 -0.45 -3.43 2.53; C34 -2.63 -3.52 3.03; H35 -2.74 -4.54 3.39; C36 -3.62 -2.53 3.00; H37 -4.65 -2.66 3.35; Al(s) 1.12 0.01 0.15; Al(s) -3.67 -1.63 0.11; Al(s) -1.53 -3.36 0.10"}}, "notes": ["Whatever has over nine atoms other than H is in a wider cell than the rest. Each energy is taken against its own cell's clean slab.", "In RPBE the reactant lies above the free molecule at this structure, so that method's rates here mean little.", "No barrier was sought between the gas and its adsorbed state."], "run_times": ["a search for a fragment's poses with the learned potential PET-MAD (149 atoms): 2,159 s on 16 vCPUs (Intel Xeon).", "a search for a step's saddles with the learned potential PET-MAD (149 atoms): 3,432 s on 16 vCPUs (AMD EPYC).", "rev-vdW-DF2 search for a saddle and its ends in our DFT code, with the learned potential PET-MAD choosing the steps, 2 runs (149 atoms): 711 to 1,443 s each on 16 vCPUs (AMD EPYC).", "rev-vdW-DF2 relaxation of a slab in our DFT code (112 atoms): 39 s on 16 vCPUs (AMD EPYC).", "rev-vdW-DF2 single point on a slab in our DFT code, with a search for lower electronic states, 3 runs (112 to 149 atoms): 21 to 201 s each on 16 vCPUs (AMD EPYC).", "r²SCAN+rVV10 single point on a slab in our DFT code, with a search for lower electronic states, 2 runs (112 to 149 atoms): 120 to 121 s each on 16 vCPUs (AMD EPYC).", "optB88-vdW single point on a slab in our DFT code, with a search for lower electronic states, 2 runs (112 to 149 atoms): 41 to 44 s each on 16 vCPUs (AMD EPYC).", "RPBE single point on a slab in our DFT code, with a search for lower electronic states, 2 runs (112 to 149 atoms): 27 to 30 s each on 16 vCPUs (AMD EPYC).", "searches for saddles and their ends with a learned potential, and not DFT (149 atoms): 32 s on one shared H100.", "rev-vdW-DF2 force constants of an adsorbate by finite differences in our DFT code, 7 runs (149 atoms): 666 to 1,193 s each on 16 vCPUs (AMD EPYC, Intel Xeon)."]}